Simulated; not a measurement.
{"formula": "DyPd2Si2", "space_group": "I4/mmm", "property": "phonon-limited electrical resistivity", "method": {"name": "Harmonic phonons and their coupling to the electrons by linear response in r²SCAN, without spin–orbit coupling, and then the Boltzmann equation, whose result our own script scales to the converged plasma energy", "program": "our DFT code", "known_error": "In our tests it gave 0.35 to 1.6 times the measured resistivities of 37 compounds, and typically 0.85 times, but no crystal in those tests has 4f moments."}, "notes": ["The mesh of phonons stands for a supercell 12 Å wide. The electrons' smearing of 0.4 eV, with which the phonons were calculated, can hide a weak charge-density wave. For the sums over the Fermi surface, the phonons and their coupling were interpolated onto a much denser mesh.", "The resistivity that is given without an axis is the inverse of the conductivity's mean over directions, the mean free path is a mean too, and the plasma energy a root mean square.", "Spin fluctuations are left out, and if they are strong here they would add to the resistivity. The 4f moments of Dy, which would scatter the carriers too, are left out.", "In our tests on 20 superconductors, λ in r²SCAN was typically 1.5 times the value inferred from experiment.", "The remaining notes are on the crystal's structure and ground state.", "Dy is calculated as trivalent, with its 4f electrons held in the core, so their moment and levels are left out. Its PAW file is pslibrary's, regenerated with an added f projector that was set by agreement with VASP."], "caution": "Some of these results are doubtful; see the notes after them.", "values": {"resistivity_300K_microohm_cm": 14, "resistivity_by_axis_300K_microohm_cm": {"a": 21, "c": 8.9}, "resistivity_rise_300K_percent_per_K": 0.37, "resistivity_77K_microohm_cm": 2.4, "resistivity_of_8nm_wire_along_best_of_three_axes_300K_microohm_cm": 16, "current_weighted_mean_free_path_300K_nm": 8.4, "drude_lifetime_300K_fs": 11, "electronic_thermal_conductivity_by_wiedemann_franz_300K_W_per_m_K": 51, "plasma_energy_eV": 5.6, "plasma_energy_by_axis_eV": {"a": 4.8, "c": 7.0}, "root_mean_square_fermi_speed_1e6_m_per_s": 0.7, "states_of_both_spins_at_fermi_level_per_eV_per_atom": 0.41, "electron_phonon_coupling_lambda": 0.39, "transport_electron_phonon_coupling": 0.41, "phonon_energy_below_which_half_of_the_transport_coupling_lies_meV": 13, "phonon_energy_below_which_half_of_the_resistivity_at_77K_lies_meV": 12}, "structure": {"cell": {"a": 4.129, "c": 9.902}, "sites": [["Dy", "2a", 0, 0, 0], ["Pd", "4d", 0, 0.5, 0.25], ["Si", "4e", 0, 0, 0.3831]], "relaxed_in": "r²SCAN", "starting_structure": "a calculated one from the Materials Project"}, "ground_state": {"method": "r²SCAN", "program": "our DFT code", "energy_above_hull_meV_per_atom": 0, "magnetic_order_without_4f_moments": "none"}, "notes_on_the_results": {"notes": ["In μΩ cm, the resistivity is 1207 times the transport coupling, λ_tr, over the square of the plasma energy in eV, times 0.95 for how fully 300 K excites the phonons, and times 0.96 for the rest: the current favours the states that scatter least, and the bands change within kT of the Fermi level. The rise with temperature and the value at 77 K are by Ziman's formula, which at 77 K lay 10 to 80% above the full Boltzmann equation in our tests.", "The wire is a square one along c, the best of three directions at right angles, whose walls scatter every electron diffusely. Wires in other directions may differ: in our two tests on cubic metals, they gave up to 7% more in NiAl, and about twice as much in ReO₃.", "The mean free path isn't scaled to the converged plasma energy, and its convergence with the mesh for the Fermi surface wasn't checked. With an eighth of the points on the mesh for the Fermi surface, the resistivity comes out within 1%, and the wire's differs by under 1%. The full mesh's density of states is within 3% of the converged one. The phonons' own mesh wasn't refined. At q = (0.5, 0, 0.5) in the reciprocal axes of the cell that is given, where a distortion would double the primitive cell, the phonons are merely interpolated, so an instability there could be missed.", "The remaining notes are on the crystal's structure and ground state.", "Learned potentials relaxed some other structures of this formula and put them higher, and DFT didn't calculate them, so one may still be lower."]}, "run_times": {"this_property": ["Our DFT code, r²SCAN single point, 2 runs (5 atoms): 4 s (128 k-points) and 9 s (1,125 k-points) on 4 vCPUs (AMD EPYC).", "Our DFT code, r²SCAN relaxation (5 atoms, 512 k-points, 3 steps): 9 s on 4 vCPUs (AMD EPYC).", "Our DFT code, r²SCAN DFPT electron–phonon coupling with its ground state, Boltzmann resistivity and Eliashberg equations (5 atoms, 432 k-points, 16-point q-mesh, 16,000-point fine k- and q-mesh): 44 min on 16 vCPUs (AMD EPYC).", "Together these used 12 vCPU-hours."]}}